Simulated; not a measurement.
{"formula": "CaAgScS3", "space_group": "P2_1/m", "property": "point defect", "of": {"defect": "Ca on Ag's site"}, "method": {"name": "r²SCAN supercell at one k-point, searched from several starting structures in PBEsol, corrected for its size, and set against HSE06's band edges", "program": "VASP 6.6.1, with our DFT code for the band edges and the permittivity, and pydefect 0.10.1 for the correction"}, "notes": ["Charges from +1 to −1 were calculated, in a supercell of 48 atoms whose images lie 10.0 Å apart. There, at one mean-value k-point, away from Γ, VASP relaxed twelve defect structures with PBEsol, and then, with r²SCAN, the best at each charge that the defect held. A relaxation stops, often at its first step in the second functional, once it is predicted to gain under 4 meV more in the first or 8 meV in the second, and that gain is counted. One that runs out of steps may have up to 50 meV left. The size correction (after Kumagai and Oba) uses a static permittivity of 16 to 30 by axis.", "Only the nearest neighbours are listed, so longer bonds may be left out.", "The remaining notes are on the crystal's structure and ground state.", "r²SCAN puts Cu's and Ag's filled d levels too high, so such a compound's gap is typically 0.6 to 1.1 eV too narrow, and can close."], "caution": "Some of these results are doubtful; see the notes after them.", "structure": {"cell": {"a": 7.275, "b": 3.821, "c": 9.247, "beta": 106.5}, "sites": [["Ag", "2e", 0.112, 0.25, 0.0909], ["Ca", "2e", 0.26, 0.25, 0.7899], ["Sc", "2e", 0.6886, 0.25, 0.6536], ["S", "2e", 0.0659, 0.25, 0.3445], ["S", "2e", 0.567, 0.25, 0.3654], ["S", "2e", 0.6905, 0.25, 0.9583]], "relaxed_in": "r²SCAN", "starting_structure": "a calculated one from the Open Quantum Materials Database"}, "values": {"host_band_gap_eV": 1.56, "stable_charges": [1, 0], "transition_levels": [{"charges": "+1/0", "above_valence_band_eV": 1.54, "below_conduction_band_eV": 0.02, "kind": "shallow donor"}], "formation_energy_with_fermi_level_at_valence_band_top_eV": {"+1": 1.42, "0": 2.96}, "formation_energy_with_fermi_level_in_mid_gap_eV": 2.2, "growth_for_these_energies": {"favours_the_defect": "most", "chemical_potentials_from_elements_at_0_K_eV": {"Ca": -4.52, "Ag": 0.0}, "in_equilibrium_with": ["the phases into which the crystal would decompose, in its place", "elemental Ag", "solid AgScS₂ from the Materials Project", "solid CaSc₂S₄ from the Materials Project"]}, "opposite_growth": {"chemical_potentials_from_elements_at_0_K_eV": {"Ca": -4.89, "Ag": -0.17}, "in_equilibrium_with": ["the phases into which the crystal would decompose, in its place", "solid CaS from the Materials Project", "solid AgS₂ (structure by analogy)", "solid Ag₂S from the Materials Project"], "adds_to_formation_energy_eV": 0.2}}, "ground_state": {"method": "r²SCAN", "program": "our DFT code", "energy_above_hull_meV_per_atom": 80, "magnetic_order": "none"}, "notes_on_the_results": {"notes": ["Aligned by the mean electrostatic potential, HSE06's valence-band top lies 0.38 eV below r²SCAN's, and its conduction-band bottom 0.25 eV above r²SCAN's, whose gap is 0.93 eV with the supercell's settings. Unless it is said below, a deep level stays put while those edges move, so its depth changes by that edge's shift.", "The level (+1/0) is shallow: no deeper state of its electron was found by a search that began in PBEsol, and a hydrogen-like model with a calculated band mass of 0.58 free-electron masses binds it by roughly 0.018 eV.", "At a charge of +1, it has 4 S at 2.66 to 2.85 Å, 2 Ag at 2.89 Å and 1 Ca at 3.22 Å, where Ag had 4 S at 2.46 to 2.96 Å, 2 Ag at 2.75 Å and 1 Ca at 3.26 Å, and lies 0.6 Å off the site, and 2 Ag atoms have moved 1.1 Å off their sites.", "These energies put the crystal 80 meV per atom above its competing phases of other formulas, so it is taken as level with them, which narrows the chemical potentials' range or fixes them.", "At a charge of −1 the extra electrons spread widely from each of the search's usual starting structures that settled in PBEsol, whose conduction band lies too low. So four distorted starting structures were relaxed again at a k-point where that band lies 0.39 eV higher. None gave a settled structure with those electrons localised in the gap. A DX centre isn't ruled out.", "No growth is in equilibrium with so unstable a crystal. Its own atoms' chemical potentials are on average 0.08 eV higher than those that are used, and one element's may be many times that, which would shift the formation energies, but not the levels."], "on_the_method": {"known_error": "This sort of defect wasn't checked systematically, but donors' levels deeper than 0.1 eV were 0.4 eV from measured ones on average, and anion vacancies' 0.6 eV; formation energies were 0.5 eV off for Schottky and Frenkel pairs, nearly all in halides, and a like calculation of neutral oxygen vacancies was 0.8 eV off."}}, "run_times": {"this_property": ["Our DFT code, r²SCAN single point (12 atoms, 36 k-points): 8 s on 4 vCPUs (AMD EPYC).", "Our DFT code, HSE06 single point with band energies (12 atoms, 70 k-points, bands at 2 k-points): 2.1 min on 16 vCPUs (AMD EPYC).", "Our DFT code, r²SCAN single point with band energies (12 atoms, 80 k-points, bands at 4 k-points): 8 s on 4 vCPUs (AMD EPYC).", "Our DFT code, r²SCAN DFPT Γ-point phonons, permittivity and Born charges with their ground state (12 atoms, 96 k-points, further k-points of its own for the field's response): 1.7 min on 16 vCPUs (AMD EPYC).", "pydefect, finite-size charge corrections, 10 runs: 2 to 3 s each on 4 vCPUs (AMD EPYC), summing to 22 s.", "Its runs, timed or not, include those on the perfect crystal, and any on an element, but not those behind its hull of competing phases."]}}